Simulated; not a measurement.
{"material": "RuAl(110) on PbWO₄(001) (scheelite structure)", "family": "metal films on ceramics with which they would react", "design": {"metal": "RuAl(110)", "substrate": "PbWO4(001)"}, "interface": "RuAl(110) on PbWO₄(001) (scheelite structure)", "metal_structure": "caesium chloride", "model": "A clean film on a clean face, at 0 K. It is strained to a common cell with at least six of its atoms to a layer, and never to a smaller one or a multiple of that, even where the two lattices match, so it usually meets the face at many different sites. The work of adhesion is the work to part them, or twice the metal's surface energy if that is less. The contact angle follows from it by the Young–Dupré equation.", "method": "r²SCAN+rVV10 with PAW at 450 eV, in the DFT code. The learned potential PET-MAD searched for the face's reconstruction and the film's placing, and DFT relaxed the lowest that it found, with the ceramic's lower half held and the film's outer layers rigid. There is no dipole correction. Each material's crystal and surface energy, and an insulator's band edges, were calculated once beforehand, and aren't among this design's timed runs.", "check_against_measurements": {"summary": "This method failed its check. On 45 pairs that would react, changes in the work of adhesion were 1.3 J/m² from those of liquid drops, mostly read at second hand, where 0.45 was allowed and predicting none gives 0.94. Under half of the large changes had the right sign. The drops' works were divided by 0.78, for temperature. A real drop lies on the products of its reaction, while this film lies on the unreacted crystal. The angle was not scored, and the height and any barrier are unchecked.", "properties": {}}, "known_limit": "The work to part is the strained film's, while the metal's surface energy is the unstrained one. The contact angle, the cap on the work of adhesion and any interface energy therefore mix the two, and may be biased where the strain changes the film's area by over 5%, as it does in this cell. The size of that bias wasn't calculated.", "warnings": ["There is no Hubbard U, and no spin unless the metal is a magnet, so electrons that pass to the oxide's cations are poorly described.", "There is no spin–orbit coupling, which weakens the bonds of metallic bismuth, and lowers the conduction edge of a compound of lead or bismuth.", "The film is perfectly ordered, and none of its elements is let gather at a face. Its contact angle is only formal."], "caution": "Some of these results are doubtful; see the notes after them.", "work_of_adhesion_J_per_m2": 1.05, "work_to_part_J_per_m2": 1.05, "work_to_part_before_sides_relax_J_per_m2": 2.02, "work_to_part_by_PET_MAD_J_per_m2": 0.82, "given_back_as_sides_relax_J_per_m2": {"film": 0.12, "ceramic": 0.85}, "contact_angle_degrees": 128, "metal_surface_energy_J_per_m2": 2.7, "ceramic_surface_energy_mean_of_both_faces_J_per_m2": 0.52, "first_layer_above_highest_ceramic_atom_angstrom": 1.4, "first_layer_to_nearest_ceramic_atom": {"Al–O": {"least_angstrom": 1.87, "mean_angstrom": 2.36, "film_atoms": 9, "film_atoms_near_the_least": 6, "near_means_within_angstrom": 0.35}, "Al–Pb": {"least_angstrom": 2.99, "mean_angstrom": 3.42, "film_atoms": 9, "film_atoms_near_the_least": 2, "near_means_within_angstrom": 0.35}, "Al–W": {"least_angstrom": 3.18, "mean_angstrom": 3.52, "film_atoms": 9, "film_atoms_near_the_least": 6, "near_means_within_angstrom": 0.35}, "Ru–O": {"least_angstrom": 2.1, "mean_angstrom": 2.59, "film_atoms": 9, "film_atoms_near_the_least": 4, "near_means_within_angstrom": 0.35}, "Ru–Pb": {"least_angstrom": 2.7, "mean_angstrom": 3.31, "film_atoms": 9, "film_atoms_near_the_least": 4, "near_means_within_angstrom": 0.35}, "Ru–W": {"least_angstrom": 2.61, "mean_angstrom": 3.55, "film_atoms": 9, "film_atoms_near_the_least": 2, "near_means_within_angstrom": 0.35}}, "in_the_top_angstrom_of_a_cell_of_the_bare_face": "2 O and 1 Pb", "area_angstrom2": 118.9, "film_principal_strains": [0.0574, -0.0031], "angle_as_laid_between_film_shortest_in_plane_bond_and_face_shortest_repeat_degrees": 0.0, "k_mesh": [5, 1, 1], "electron_barrier_with_HSE06_edges_eV": 1.51, "ceramic_HSE06_gap_on_its_mesh_eV": 4.36, "barrier_range_over_the_middle_atoms_eV": 0.54, "barrier_definition": "The bulk's HSE06 conduction edge, lined up on the electrostatic potential at the slab's middle atoms, less the slab's r²SCAN+rVV10 Fermi level. The range is the span of those atoms' line-ups. That span is between single sites of a thin, relaxed slab, and isn't the mean's error. In 173 test designs the innermost atoms alone moved the mean by at most about 0.25 eV.", "bulk_HSE06_and_r2SCAN_edges_seconds_on_16_CPUs": 376, "crystals": ["PbWO₄ is indexed in I41/a, with a = 5.452 Å, c = 11.933 Å, as DFT relaxed it. It started from the Crystallography Open Database's entry 9009813, which PET-MAD relaxed first.", "RuAl is indexed in Pm-3m, with a = 2.977 Å, as DFT relaxed it. It started from the Crystallography Open Database's entry 1527371, which PET-MAD relaxed first."], "structure_relaxed_by_PET_MAD": {"cell_angstrom": [[5.452, 0.0, 0.0], [0.0, 21.809, 0.0], [0.0, 0.0, 29.962]], "elements": ["O", "O", "O", "O", "O", "O", "O", "O", "Pb", "Pb", "Pb", "Pb", "W", "W", "W", "W", "O", "O", "O", "O", "O", "O", "O", "O", "O", "O", "O", "O", "O", "O", "O", "O", "Pb", "Pb", "Pb", "Pb", "W", "W", "W", "W", "O", "O", "O", "O", "O", "O", "O", "O", "O", "O", "O", "O", "O", "O", "O", "O", "Pb", "Pb", "Pb", "Pb", "W", "W", "W", "W", "O", "O", "O", "O", "O", "O", "O", "O", "O", "O", "O", "O", "O", "O", "O", "O", "Pb", "Pb", "Pb", "Pb", "W", "W", "W", "W", "O", "O", "O", "O", "O", "O", "O", "O", "Al", "Al", "Al", "Al", "Al", "Al", "Al", "Al", "Al", "Ru", "Ru", "Ru", "Ru", "Ru", "Ru", "Ru", "Ru", "Ru", "Al", "Al", "Al", "Al", "Al", "Al", "Al", "Al", "Al", "Ru", "Ru", "Ru", "Ru", "Ru", "Ru", "Ru", "Ru", "Ru", "Al", "Al", "Al", "Al", "Al", "Al", "Al", "Al", "Al", "Ru", "Ru", "Ru", "Ru", "Ru", "Ru", "Ru", "Ru", "Ru", "Al", "Al", "Al", "Al", "Al", "Al", "Al", "Al", "Al", "Ru", "Ru", "Ru", "Ru", "Ru", "Ru", "Ru", "Ru", "Ru"], "positions_angstrom": [[0.745, 4.11, 5.5], [0.745, 9.562, 5.5], [0.745, 15.014, 5.5], [0.745, 20.467, 5.5], [4.527, 1.806, 5.535], [4.527, 7.258, 5.535], [4.527, 12.71, 5.535], [4.527, 18.163, 5.535], [2.811, 0.134, 6.462], [2.811, 5.586, 6.462], [2.811, 11.039, 6.462], [2.811, 16.491, 6.462], [0.048, 2.879, 6.525], [0.048, 8.331, 6.525], [0.048, 13.784, 6.525], [0.048, 19.236, 6.525], [1.441, 1.945, 7.264], [1.441, 7.398, 7.264], [1.441, 12.85, 7.264], [1.441, 18.302, 7.264], [4.336, 3.741, 7.633], [4.336, 9.194, 7.633], [4.336, 14.646, 7.633], [4.336, 20.098, 7.633], [4.264, 0.895, 8.341], [4.264, 6.348, 8.341], [4.264, 11.8, 8.341], [4.264, 17.252, 8.341], [1.381, 4.74, 8.387], [1.381, 10.192, 8.387], [1.381, 15.645, 8.387], [1.381, 21.097, 8.387], [2.777, 2.765, 9.351], [2.777, 8.217, 9.351], [2.777, 13.67, 9.351], [2.777, 19.122, 9.351], [0.021, 21.806, 9.331], [0.021, 5.448, 9.331], [0.021, 10.901, 9.331], [0.021, 16.353, 9.331], [0.785, 1.264, 10.332], [0.785, 6.716, 10.332], [0.785, 12.168, 10.332], [0.785, 17.621, 10.332], [4.668, 4.189, 10.332], [4.668, 9.641, 10.332], [4.668, 15.094, 10.332], [4.668, 20.546, 10.332], [3.554, 1.143, 11.338], [3.506, 6.582, 11.767], [3.444, 12.277, 11.632], [3.599, 17.636, 11.352], [1.92, 4.116, 11.407], [2.007, 9.611, 11.608], [1.925, 15.23, 11.703], [1.944, 20.622, 11.369], [-0.085, 2.688, 12.226], [-0.069, 8.13, 12.441], [0.03, 13.688, 12.418], [0.085, 19.092, 12.243], [2.709, 21.824, 12.407], [2.506, 5.342, 12.553], [2.724, 10.932, 12.568], [2.932, 16.457, 12.505], [1.35, 0.859, 13.239], [1.097, 6.115, 13.294], [1.433, 11.586, 13.616], [1.923, 17.446, 13.64], [3.44, 4.409, 13.799], [4.019, 10.226, 13.578], [4.265, 15.619, 13.329], [3.831, 20.805, 13.436], [3.788, 1.724, 14.003], [3.748, 7.59, 14.876], [4.186, 13.046, 14.878], [4.344, 18.364, 14.304], [1.047, 3.322, 14.448], [1.021, 8.522, 14.823], [1.638, 14.415, 15.031], [1.402, 20.018, 14.299], [0.029, 0.027, 15.274], [-0.409, 5.319, 15.735], [-0.037, 10.848, 15.506], [0.448, 16.692, 15.663], [2.59, 2.632, 15.018], [2.35, 7.989, 15.876], [3.084, 13.933, 15.945], [2.932, 19.27, 14.964], [2.074, 1.324, 16.121], [1.87, 6.251, 16.506], [2.144, 12.42, 16.901], [2.384, 18.185, 16.34], [3.318, 3.61, 16.394], [2.754, 9.726, 16.586], [3.837, 15.593, 16.369], [3.554, 20.475, 16.125], [4.658, 8.514, 18.314], [6.44, 6.143, 18.236], [8.216, 10.942, 18.028], [4.486, 15.733, 18.195], [6.332, 13.319, 18.226], [8.164, 18.216, 18.185], [4.6, 23.037, 18.36], [6.353, 20.627, 18.356], [8.207, 25.453, 18.208], [7.28, 8.613, 18.327], [3.709, 6.243, 18.162], [5.42, 10.919, 18.284], [7.192, 15.686, 18.248], [3.649, 13.306, 18.348], [5.441, 18.175, 18.274], [7.224, 22.99, 18.178], [3.726, 20.665, 18.193], [5.496, 25.503, 18.236], [6.341, 9.748, 20.364], [8.224, 7.289, 20.306], [4.605, 12.115, 20.365], [6.362, 16.975, 20.283], [8.157, 14.585, 20.326], [4.549, 19.416, 20.292], [6.387, 24.264, 20.278], [8.196, 21.838, 20.281], [4.558, 26.711, 20.242], [5.514, 7.298, 20.31], [7.301, 26.68, 20.238], [3.638, 9.74, 20.276], [5.428, 14.554, 20.275], [7.297, 12.132, 20.27], [3.632, 16.99, 20.231], [5.474, 21.837, 20.36], [7.306, 19.4, 20.284], [3.637, 24.271, 20.284], [4.561, 8.508, 22.356], [6.378, 6.085, 22.356], [8.196, 10.931, 22.356], [4.561, 15.778, 22.356], [6.378, 13.354, 22.356], [8.196, 18.201, 22.356], [4.561, 23.048, 22.356], [6.378, 20.624, 22.356], [8.196, 25.471, 22.356], [7.287, 8.508, 22.356], [3.652, 6.085, 22.356], [5.469, 10.931, 22.356], [7.287, 15.778, 22.356], [3.652, 13.354, 22.356], [5.469, 18.201, 22.356], [7.287, 23.048, 22.356], [3.652, 20.624, 22.356], [5.469, 25.471, 22.356], [6.378, 9.72, 24.462], [8.196, 7.296, 24.462], [4.561, 12.143, 24.462], [6.378, 16.989, 24.462], [8.196, 14.566, 24.462], [4.561, 19.413, 24.462], [6.378, 24.259, 24.462], [8.196, 21.836, 24.462], [4.561, 26.682, 24.462], [5.469, 7.296, 24.462], [7.287, 26.682, 24.462], [3.652, 9.72, 24.462], [5.469, 14.566, 24.462], [7.287, 12.143, 24.462], [3.652, 16.989, 24.462], [5.469, 21.836, 24.462], [7.287, 19.413, 24.462], [3.652, 24.259, 24.462]]}, "structure_relaxed_by_DFT": {"cell_angstrom": [[5.452, 0.0, 0.0], [0.0, 21.809, 0.0], [0.0, 0.0, 29.962]], "elements": ["O", "O", "O", "O", "O", "O", "O", "O", "Pb", "Pb", "Pb", "Pb", "W", "W", "W", "W", "O", "O", "O", "O", "O", "O", "O", "O", "O", "O", "O", "O", "O", "O", "O", "O", "Pb", "Pb", "Pb", "Pb", "W", "W", "W", "W", "O", "O", "O", "O", "O", "O", "O", "O", "O", "O", "O", "O", "O", "O", "O", "O", "Pb", "Pb", "Pb", "Pb", "W", "W", "W", "W", "O", "O", "O", "O", "O", "O", "O", "O", "O", "O", "O", "O", "O", "O", "O", "O", "Pb", "Pb", "Pb", "Pb", "W", "W", "W", "W", "O", "O", "O", "O", "O", "O", "O", "O", "Al", "Al", "Al", "Al", "Al", "Al", "Al", "Al", "Al", "Ru", "Ru", "Ru", "Ru", "Ru", "Ru", "Ru", "Ru", "Ru", "Al", "Al", "Al", "Al", "Al", "Al", "Al", "Al", "Al", "Ru", "Ru", "Ru", "Ru", "Ru", "Ru", "Ru", "Ru", "Ru", "Al", "Al", "Al", "Al", "Al", "Al", "Al", "Al", "Al", "Ru", "Ru", "Ru", "Ru", "Ru", "Ru", "Ru", "Ru", "Ru", "Al", "Al", "Al", "Al", "Al", "Al", "Al", "Al", "Al", "Ru", "Ru", "Ru", "Ru", "Ru", "Ru", "Ru", "Ru", "Ru"], "positions_angstrom": [[0.745, 4.11, 5.5], [0.745, 9.562, 5.5], [0.745, 15.014, 5.5], [0.745, 20.467, 5.5], [4.527, 1.806, 5.535], [4.527, 7.258, 5.535], [4.527, 12.71, 5.535], [4.527, 18.163, 5.535], [2.811, 0.134, 6.462], [2.811, 5.586, 6.462], [2.811, 11.039, 6.462], [2.811, 16.491, 6.462], [0.048, 2.879, 6.525], [0.048, 8.331, 6.525], [0.048, 13.784, 6.525], [0.048, 19.236, 6.525], [1.441, 1.945, 7.264], [1.441, 7.398, 7.264], [1.441, 12.85, 7.264], [1.441, 18.302, 7.264], [4.336, 3.741, 7.633], [4.336, 9.194, 7.633], [4.336, 14.646, 7.633], [4.336, 20.098, 7.633], [4.264, 0.895, 8.341], [4.264, 6.348, 8.341], [4.264, 11.8, 8.341], [4.264, 17.252, 8.341], [1.381, 4.74, 8.387], [1.381, 10.192, 8.387], [1.381, 15.645, 8.387], [1.381, 21.097, 8.387], [2.777, 2.765, 9.351], [2.777, 8.217, 9.351], [2.777, 13.67, 9.351], [2.777, 19.122, 9.351], [0.021, 21.806, 9.331], [0.021, 5.448, 9.331], [0.021, 10.901, 9.331], [0.021, 16.353, 9.331], [0.785, 1.264, 10.332], [0.785, 6.716, 10.332], [0.785, 12.168, 10.332], [0.785, 17.621, 10.332], [4.668, 4.189, 10.332], [4.668, 9.641, 10.332], [4.668, 15.094, 10.332], [4.668, 20.546, 10.332], [3.568, 1.148, 11.239], [3.502, 6.602, 11.643], [3.478, 12.259, 11.504], [3.61, 17.614, 11.265], [1.86, 4.168, 11.252], [2.006, 9.611, 11.503], [1.929, 15.236, 11.634], [1.928, 20.656, 11.299], [-0.113, 2.703, 12.237], [-0.146, 8.141, 12.524], [0.091, 13.695, 12.562], [0.101, 19.102, 12.258], [2.716, 21.851, 12.34], [2.484, 5.36, 12.417], [2.734, 10.937, 12.456], [2.921, 16.471, 12.445], [1.371, 0.902, 13.185], [1.102, 6.115, 13.217], [1.45, 11.62, 13.488], [1.859, 17.472, 13.526], [3.421, 4.358, 13.602], [4.005, 10.239, 13.503], [4.223, 15.617, 13.302], [3.83, 20.804, 13.339], [3.79, 1.683, 13.868], [3.701, 7.562, 14.689], [4.238, 13.083, 14.761], [4.272, 18.319, 14.13], [1.002, 3.327, 14.366], [0.944, 8.508, 14.744], [1.611, 14.382, 14.786], [1.384, 20.067, 14.217], [0.005, 0.051, 15.237], [-0.461, 5.338, 15.615], [-0.019, 10.829, 15.485], [0.438, 16.656, 15.63], [2.563, 2.61, 14.864], [2.317, 7.949, 15.738], [3.045, 13.941, 15.762], [2.904, 19.252, 14.847], [2.092, 1.313, 15.987], [1.856, 6.21, 16.331], [2.214, 12.426, 16.716], [2.344, 18.176, 16.212], [3.306, 3.606, 16.2], [2.708, 9.688, 16.436], [3.708, 15.618, 16.234], [3.601, 20.406, 16.007], [4.607, 8.472, 18.167], [6.459, 6.203, 18.068], [8.297, 10.938, 17.856], [4.396, 15.712, 18.036], [6.36, 13.245, 18.045], [8.098, 18.175, 18.057], [4.562, 23.033, 18.256], [6.387, 20.616, 18.251], [8.343, 25.465, 18.047], [7.236, 8.646, 18.2], [3.712, 6.192, 18.045], [5.44, 10.859, 18.188], [7.134, 15.648, 18.134], [3.659, 13.314, 18.239], [5.394, 18.126, 18.202], [7.166, 23.031, 18.049], [3.756, 20.614, 18.089], [5.583, 25.524, 18.22], [6.339, 9.717, 20.284], [8.197, 7.268, 20.176], [4.606, 12.108, 20.256], [6.401, 16.97, 20.202], [8.164, 14.578, 20.217], [4.563, 19.424, 20.208], [6.383, 24.203, 20.215], [8.185, 21.838, 20.143], [4.5, 26.716, 20.171], [5.501, 7.286, 20.171], [7.244, 26.635, 20.074], [3.629, 9.72, 20.134], [5.432, 14.546, 20.105], [7.304, 12.114, 20.118], [3.665, 16.997, 20.093], [5.464, 21.82, 20.226], [7.328, 19.394, 20.166], [3.625, 24.269, 20.166], [4.558, 8.498, 22.232], [6.376, 6.074, 22.232], [8.193, 10.921, 22.232], [4.558, 15.767, 22.232], [6.376, 13.344, 22.232], [8.193, 18.191, 22.232], [4.558, 23.037, 22.232], [6.376, 20.614, 22.232], [8.193, 25.46, 22.232], [7.285, 8.498, 22.232], [3.65, 6.074, 22.232], [5.467, 10.921, 22.232], [7.285, 15.767, 22.232], [3.65, 13.344, 22.232], [5.467, 18.191, 22.232], [7.285, 23.037, 22.232], [3.65, 20.614, 22.232], [5.467, 25.46, 22.232], [6.376, 9.709, 24.337], [8.193, 7.286, 24.337], [4.558, 12.132, 24.337], [6.376, 16.979, 24.337], [8.193, 14.556, 24.337], [4.558, 19.402, 24.337], [6.376, 24.249, 24.337], [8.193, 21.826, 24.337], [4.558, 26.672, 24.337], [5.467, 7.286, 24.337], [7.285, 26.672, 24.337], [3.65, 9.709, 24.337], [5.467, 14.556, 24.337], [7.285, 12.132, 24.337], [3.65, 16.979, 24.337], [5.467, 21.826, 24.337], [7.285, 19.402, 24.337], [3.65, 24.249, 24.337]]}, "notes_on_the_results": {"warnings": ["The ceramic's top, from which the height is taken, is at its highest O, and 0.52 Å above the bare face's. Of the atoms in its outer 1 Å, 3 of 8 O have risen by 0.13 to 0.52 Å, 2 of 2 W have risen by 0.58 to 0.61 Å, 3 of 4 Pb have risen by 0.23 to 0.37 Å and 2 of 8 O have sunk by 0.15 to 0.21 Å. The rest have kept their heights within 0.1 Å.", "By PET-MAD's energies of known phases, these two would react, by 0.53 eV an atom. This is their contact before any new phase has grown."]}, "run_times": ["search of a film's placings with PET-MAD (168 atoms): 323 s on 16 vCPUs (AMD EPYC).", "r²SCAN+rVV10 relaxation of a slab, 6 runs (72 to 168 atoms): 82 to 1,101 s each on 16 vCPUs (Intel Xeon).", "r²SCAN+rVV10 levels of a slab (168 atoms): 222 s on 16 vCPUs (Intel Xeon)."]}